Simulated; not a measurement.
{"material": "amorphous Tb₀.₉Sc₀.₁O₁.₅ on 4H-SiC", "family": "amorphous insulators on GaN and silicon carbide", "design": {"channel": "4H-SiC", "host": "Tb", "guest": "Sc", "share": 0.1, "nitrogen": 0}, "what": "one periodic stack of amorphous Tb₀.₉Sc₀.₁O₁.₅ and 4H-SiC(0001), with two interfaces", "formula": "Sc4Tb34C120H24O69Si120", "method": "Quenched from the melt with the learned potential PET-MAD, and partly relaxed in r²SCAN (our DFT code) with the channel's inner planes held. The barriers use this stack's line-up, HSE06 edges for the channel, and dielectric-dependent PBE0 edges for the vibrating glass. The channel is two mirrored halves, whose backs are capped with hydrogen and face each other across a gap.", "check_against_measurements": {"summary": "Barriers for holes were compared with 18 photoemission values from three groups, mostly of simple oxides on GaN. A change of insulator within one group's values was 0.63 eV off, against 1.03 eV for predicting no change, but among the metal oxides alone it was hardly better than predicting no change. Barriers for electrons failed the same check (1.6 eV off, no better than no change), and oxynitrides, the interface's own dipole and the other properties are unchecked.", "properties": {"barrier for holes": {"bar": "missed, with an error in a change of 0.63 eV, where 0.5 was allowed and predicting no change gives 1.03", "least_change_taken_as_resolved": "0.65 eV"}}, "failed": {"barrier for electrons": "an error in a change of 1.63 eV, against a bar of 0.50 and 1.60 for predicting no change"}}, "known_limit": "Against 12 measured cases on GaN and SiC, ten of this method's conduction edges were within about 0.8 eV, as often high as low. MgO's was about 3 eV too low, and that of an oxide of Al and Ti 1.5 eV too high. So a change in the barrier for electrons between insulators was no better than predicting none. Where our DFT code holds a lanthanide's 4f shell in the core, it uses pslibrary's PAW files with an added f projector. That projector was set by agreement with VASP, so a repeat in VASP isn't wholly independent.", "caveats": ["The learned potential treated Tb as Y. DFT has Tb with its 4f shell in the core, so the edges leave out any 4f levels.", "By our own rule, a cell is partly crystallised if its cations' strongest Bragg peak is over half a perfect crystal's. Glassy ones have 0.15 to 0.4 of it, and some lie between.", "The hybrid's gaps of these glasses can miss those of real films by about 2 eV either way. Silica's is 9.9 eV against a measured 8.9 (Afanas'ev and Stesmans, 2000), and MgO's barriers on GaN are 2.3 eV for holes and 0.1 for electrons, against a measured 1.2 and 2.8 (Supardan and colleagues, 2019)."], "quench_ps": 13.8, "partly_crystallised": false, "strongest_bragg_peak_of_the_cations": 0.43, "barriers_ev": {"electrons": -0.758, "holes": 3.028}, "r2scan_gap_at_one_k_point_ev": 1.482, "largest_force_left_ev_angstrom": 0.066, "structure_from_learned_potential": {"lattice_angstrom": [[9.228, 5.328, 0.0], [-9.228, 5.328, 0.0], [0.0, 0.0, 48.017]], "sites_fractional": [["Si", 0.0025, 0.5047, 0.5711], ["Si", 0.1716, 0.8379, 0.5708], ["Si", 0.9997, 1.0, 0.5705], ["Si", 0.1721, 0.3306, 0.5709], ["Si", 0.3293, 0.6622, 0.5711], ["Si", 0.3388, 0.1676, 0.5712], ["Si", 0.5038, 0.4986, 0.5709], ["Si", 0.6697, 0.8392, 0.5711], ["Si", 0.502, 0.9993, 0.5717], ["Si", 0.6738, 0.331, 0.5703], ["Si", 0.8349, 0.671, 0.5725], ["Si", 0.8435, 0.1736, 0.5708], ["C", 0.1685, 0.669, 0.5574], ["C", 0.3381, 0.0027, 0.5577], ["C", 0.1699, 0.1646, 0.5577], ["C", 0.337, 0.4988, 0.5578], ["C", 0.499, 0.8308, 0.5584], ["C", 0.5052, 0.3337, 0.5579], ["C", 0.6682, 0.6695, 0.5586], ["C", 0.8353, 0.0026, 0.5574], ["C", 0.6711, 0.1648, 0.5574], ["C", 0.8353, 0.5035, 0.5582], ["C", 0.0012, 0.834, 0.5578], ["C", 0.0079, 0.3392, 0.5577], ["Si", 0.1669, 0.667, 0.5184], ["Si", 0.3342, 0.0006, 0.5185], ["Si", 0.1672, 0.1661, 0.5185], ["Si", 0.3339, 0.4998, 0.5185], ["Si", 0.4996, 0.8328, 0.5188], ["Si", 0.5007, 0.3332, 0.5185], ["Si", 0.667, 0.6672, 0.5188], ["Si", 0.8333, 0.0003, 0.5183], ["Si", 0.6673, 0.166, 0.5185], ["Si", 0.8338, 0.501, 0.5187], ["Si", 0.9999, 0.8331, 0.5186], ["Si", 0.0014, 0.3345, 0.5185], ["C", 0.1667, 0.5, 0.5053], ["C", 0.3333, 0.8333, 0.5053], ["C", 0.1667, 1.0, 0.5053], ["C", 0.3333, 0.3333, 0.5053], ["C", 0.5, 0.6667, 0.5053], ["C", 0.5, 0.1667, 0.5053], ["C", 0.6667, 0.5, 0.5053], ["C", 0.8333, 0.8333, 0.5053], ["C", 0.6667, 1.0, 0.5053], ["C", 0.8333, 0.3333, 0.5053], ["C", 0.0, 0.6667, 0.5053], ["C", 0.0, 0.1667, 0.5053], ["Si", 0.1667, 0.5, 0.4658], ["Si", 0.3333, 0.8333, 0.4658], ["Si", 0.1667, 1.0, 0.4658], ["Si", 0.3333, 0.3333, 0.4658], ["Si", 0.5, 0.6667, 0.4658], ["Si", 0.5, 0.1667, 0.4658], ["Si", 0.6667, 0.5, 0.4658], ["Si", 0.8333, 0.8333, 0.4658], ["Si", 0.6667, 1.0, 0.4658], ["Si", 0.8333, 0.3333, 0.4658], ["Si", 0.0, 0.6667, 0.4658], ["Si", 0.0, 0.1667, 0.4658], ["C", 0.1667, 0.6667, 0.4527], ["C", 0.3333, 0.0, 0.4527], ["C", 0.1667, 0.1667, 0.4527], ["C", 0.3333, 0.5, 0.4527], ["C", 0.5, 0.8333, 0.4527], ["C", 0.5, 0.3333, 0.4527], ["C", 0.6667, 0.6667, 0.4527], ["C", 0.8333, 0.0, 0.4527], ["C", 0.6667, 0.1667, 0.4527], ["C", 0.8333, 0.5, 0.4527], ["C", 0.0, 0.8333, 0.4527], ["C", 0.0, 0.3333, 0.4527], ["Si", 0.1667, 0.6667, 0.4134], ["Si", 0.3333, 0.0, 0.4134], ["Si", 0.1667, 0.1667, 0.4134], ["Si", 0.3333, 0.5, 0.4134], ["Si", 0.5, 0.8333, 0.4134], ["Si", 0.5, 0.3333, 0.4134], ["Si", 0.6667, 0.6667, 0.4134], ["Si", 0.8333, 0.0, 0.4134], ["Si", 0.6667, 0.1667, 0.4134], ["Si", 0.8333, 0.5, 0.4134], ["Si", 0.0, 0.8333, 0.4134], ["Si", 0.0, 0.3333, 0.4134], ["C", 1.0, 0.5, 0.4004], ["C", 0.1667, 0.8333, 0.4004], ["C", 0.0, 0.0, 0.4004], ["C", 0.1667, 0.3333, 0.4004], ["C", 0.3333, 0.6667, 0.4004], ["C", 0.3333, 0.1667, 0.4004], ["C", 0.5, 0.5, 0.4004], ["C", 0.6667, 0.8333, 0.4004], ["C", 0.5, 1.0, 0.4004], ["C", 0.6667, 0.3333, 0.4004], ["C", 0.8333, 0.6667, 0.4004], ["C", 0.8333, 0.1667, 0.4004], ["Si", 1.0, 0.5, 0.361], ["Si", 0.1667, 0.8333, 0.361], ["Si", 0.0, 0.0, 0.361], ["Si", 0.1667, 0.3333, 0.361], ["Si", 0.3333, 0.6667, 0.361], ["Si", 0.3333, 0.1667, 0.361], ["Si", 0.5, 0.5, 0.361], ["Si", 0.6667, 0.8333, 0.361], ["Si", 0.5, 1.0, 0.361], ["Si", 0.6667, 0.3333, 0.361], ["Si", 0.8333, 0.6667, 0.361], ["Si", 0.8333, 0.1667, 0.361], ["C", 0.1667, 0.6667, 0.3478], ["C", 0.3333, 0.0, 0.3478], ["C", 0.1667, 0.1667, 0.3478], ["C", 0.3333, 0.5, 0.3478], ["C", 0.5, 0.8333, 0.3478], ["C", 0.5, 0.3333, 0.3478], ["C", 0.6667, 0.6667, 0.3478], ["C", 0.8333, 0.0, 0.3478], ["C", 0.6667, 0.1667, 0.3478], ["C", 0.8333, 0.5, 0.3478], ["C", 0.0, 0.8333, 0.3478], ["C", 0.0, 0.3333, 0.3478], ["H", 0.1667, 0.6667, 0.3256], ["H", 0.3333, 0.0, 0.3256], ["H", 0.1667, 0.1667, 0.3256], ["H", 0.3333, 0.5, 0.3256], ["H", 0.5, 0.8333, 0.3256], ["H", 0.5, 0.3333, 0.3256], ["H", 0.6667, 0.6667, 0.3256], ["H", 0.8333, 0.0, 0.3256], ["H", 0.6667, 0.1667, 0.3256], ["H", 0.8333, 0.5, 0.3256], ["H", 0.0, 0.8333, 0.3256], ["H", 0.0, 0.3333, 0.3256], ["Si", 0.0015, 0.508, 0.0002], ["Si", 0.1692, 0.8389, 0.999], ["Si", 0.002, 0.003, 0.9981], ["Si", 0.165, 0.3371, 0.9989], ["Si", 0.3319, 0.6699, 0.0005], ["Si", 0.3389, 0.1756, 0.9986], ["Si", 0.5047, 0.5074, 0.0006], ["Si", 0.6662, 0.8376, 0.0007], ["Si", 0.4986, 0.9991, 0.9998], ["Si", 0.6707, 0.3376, 0.0002], ["Si", 0.8364, 0.671, 0.9991], ["Si", 0.8342, 0.1683, 0.0002], ["C", 0.1679, 0.6728, 0.0133], ["C", 0.3351, 0.006, 0.0123], ["C", 0.1688, 0.1711, 0.0116], ["C", 0.3331, 0.5021, 0.0126], ["C", 0.4991, 0.8347, 0.0138], ["C", 0.5029, 0.3384, 0.0128], ["C", 0.6701, 0.6722, 0.0133], ["C", 0.8359, 0.0028, 0.0127], ["C", 0.6665, 0.167, 0.0127], ["C", 0.8346, 0.5044, 0.0133], ["C", 0.0026, 0.8375, 0.0123], ["C", 0.9999, 0.3372, 0.0127], ["Si", 0.1667, 0.668, 0.0524], ["Si", 0.3334, 0.0011, 0.052], ["Si", 0.1671, 0.1673, 0.0516], ["Si", 0.333, 0.5001, 0.0522], ["Si", 0.4997, 0.8335, 0.0527], ["Si", 0.5002, 0.3339, 0.0523], ["Si", 0.6675, 0.6676, 0.0524], ["Si", 0.8342, 0.0004, 0.0522], ["Si", 0.6665, 0.1665, 0.0522], ["Si", 0.8336, 0.501, 0.0524], ["Si", 0.0005, 0.8341, 0.0518], ["Si", 0.0, 0.3339, 0.0522], ["C", 0.1667, 0.5, 0.0654], ["C", 0.3333, 0.8333, 0.0654], ["C", 0.1667, 1.0, 0.0654], ["C", 0.3333, 0.3333, 0.0654], ["C", 0.5, 0.6667, 0.0654], ["C", 0.5, 0.1667, 0.0654], ["C", 0.6667, 0.5, 0.0654], ["C", 0.8333, 0.8333, 0.0654], ["C", 0.6667, 1.0, 0.0654], ["C", 0.8333, 0.3333, 0.0654], ["C", 0.0, 0.6667, 0.0654], ["C", 0.0, 0.1667, 0.0654], ["Si", 0.1667, 0.5, 0.1049], ["Si", 0.3333, 0.8333, 0.1049], ["Si", 0.1667, 1.0, 0.1049], ["Si", 0.3333, 0.3333, 0.1049], ["Si", 0.5, 0.6667, 0.1049], ["Si", 0.5, 0.1667, 0.1049], ["Si", 0.6667, 0.5, 0.1049], ["Si", 0.8333, 0.8333, 0.1049], ["Si", 0.6667, 1.0, 0.1049], ["Si", 0.8333, 0.3333, 0.1049], ["Si", 0.0, 0.6667, 0.1049], ["Si", 0.0, 0.1667, 0.1049], ["C", 0.1667, 0.6667, 0.118], ["C", 0.3333, 0.0, 0.118], ["C", 0.1667, 0.1667, 0.118], ["C", 0.3333, 0.5, 0.118], ["C", 0.5, 0.8333, 0.118], ["C", 0.5, 0.3333, 0.118], ["C", 0.6667, 0.6667, 0.118], ["C", 0.8333, 0.0, 0.118], ["C", 0.6667, 0.1667, 0.118], ["C", 0.8333, 0.5, 0.118], ["C", 0.0, 0.8333, 0.118], ["C", 0.0, 0.3333, 0.118], ["Si", 0.1667, 0.6667, 0.1573], ["Si", 0.3333, 0.0, 0.1573], ["Si", 0.1667, 0.1667, 0.1573], ["Si", 0.3333, 0.5, 0.1573], ["Si", 0.5, 0.8333, 0.1573], ["Si", 0.5, 0.3333, 0.1573], ["Si", 0.6667, 0.6667, 0.1573], ["Si", 0.8333, 0.0, 0.1573], ["Si", 0.6667, 0.1667, 0.1573], ["Si", 0.8333, 0.5, 0.1573], ["Si", 0.0, 0.8333, 0.1573], ["Si", 0.0, 0.3333, 0.1573], ["C", 1.0, 0.5, 0.1703], ["C", 0.1667, 0.8333, 0.1703], ["C", 0.0, 0.0, 0.1703], ["C", 0.1667, 0.3333, 0.1703], ["C", 0.3333, 0.6667, 0.1703], ["C", 0.3333, 0.1667, 0.1703], ["C", 0.5, 0.5, 0.1703], ["C", 0.6667, 0.8333, 0.1703], ["C", 0.5, 1.0, 0.1703], ["C", 0.6667, 0.3333, 0.1703], ["C", 0.8333, 0.6667, 0.1703], ["C", 0.8333, 0.1667, 0.1703], ["Si", 1.0, 0.5, 0.2097], ["Si", 0.1667, 0.8333, 0.2097], ["Si", 0.0, 0.0, 0.2097], ["Si", 0.1667, 0.3333, 0.2097], ["Si", 0.3333, 0.6667, 0.2097], ["Si", 0.3333, 0.1667, 0.2097], ["Si", 0.5, 0.5, 0.2097], ["Si", 0.6667, 0.8333, 0.2097], ["Si", 0.5, 1.0, 0.2097], ["Si", 0.6667, 0.3333, 0.2097], ["Si", 0.8333, 0.6667, 0.2097], ["Si", 0.8333, 0.1667, 0.2097], ["C", 0.1667, 0.6667, 0.2229], ["C", 0.3333, 0.0, 0.2229], ["C", 0.1667, 0.1667, 0.2229], ["C", 0.3333, 0.5, 0.2229], ["C", 0.5, 0.8333, 0.2229], ["C", 0.5, 0.3333, 0.2229], ["C", 0.6667, 0.6667, 0.2229], ["C", 0.8333, 0.0, 0.2229], ["C", 0.6667, 0.1667, 0.2229], ["C", 0.8333, 0.5, 0.2229], ["C", 0.0, 0.8333, 0.2229], ["C", 0.0, 0.3333, 0.2229], ["H", 0.1667, 0.6667, 0.2452], ["H", 0.3333, 0.0, 0.2452], ["H", 0.1667, 0.1667, 0.2452], ["H", 0.3333, 0.5, 0.2452], ["H", 0.5, 0.8333, 0.2452], ["H", 0.5, 0.3333, 0.2452], ["H", 0.6667, 0.6667, 0.2452], ["H", 0.8333, 0.0, 0.2452], ["H", 0.6667, 0.1667, 0.2452], ["H", 0.8333, 0.5, 0.2452], ["H", 0.0, 0.8333, 0.2452], ["H", 0.0, 0.3333, 0.2452], ["O", 0.1512, 0.4207, 0.9071], ["O", 0.2197, 0.6728, 0.7335], ["Tb", 0.5372, 0.3258, 0.6316], ["O", 0.3501, 0.1877, 0.9636], ["Tb", 0.2598, 0.6726, 0.6889], ["O", 0.3412, 0.5111, 0.7749], ["Tb", 0.0163, 0.7348, 0.8709], ["O", 0.4417, 0.8367, 0.7997], ["O", 0.6786, 0.0746, 0.771], ["O", 0.5382, 0.4939, 0.9137], ["O", 0.7397, 0.8955, 0.9121], ["Tb", 0.951, 0.1815, 0.6976], ["O", 0.4606, 0.8748, 0.6848], ["O", 0.5735, 0.54, 0.8188], ["Tb", 0.3973, 0.0754, 0.8719], ["Tb", 0.7113, 0.2651, 0.7495], ["O", 0.835, 0.6844, 0.6068], ["Tb", 0.4245, 0.8823, 0.7541], ["O", 0.5089, 0.4936, 0.6058], ["Tb", 0.1231, 0.4448, 0.6325], ["O", 0.7863, 0.0066, 0.6626], ["O", 0.4173, 0.0441, 0.9174], ["Tb", 0.6475, 0.817, 0.6961], ["O", 0.508, 0.0991, 0.7293], ["O", 0.3038, 0.4397, 0.8556], ["O", 0.3486, 0.1777, 0.6058], ["Tb", 0.4975, 0.6613, 0.6291], ["O", 0.5084, 0.7172, 0.8578], ["O", 0.2072, 0.9014, 0.8513], ["Tb", 0.3417, 0.5104, 0.9395], ["O", 0.5597, 0.3161, 0.8638], ["Sc", 0.9834, 0.5078, 0.821], ["Tb", 0.5745, 0.3254, 0.8143], ["Tb", 0.5435, 0.5254, 0.8686], ["O", 0.9073, 0.1594, 0.8675], ["O", 0.8005, 0.7338, 0.8637], ["Tb", 0.1366, 0.4542, 0.7506], ["O", 0.5201, 0.5491, 0.7121], ["Tb", 0.6647, 0.019, 0.9368], ["Tb", 0.6332, 0.0434, 0.816], ["O", 0.9046, 0.3148, 0.7262], ["Tb", 0.179, 0.0221, 0.9376], ["O", 0.2194, 0.8669, 0.7751], ["O", 0.6235, 0.3947, 0.7694], ["Sc", 0.3153, 0.8166, 0.9373], ["O", 0.0121, 0.0064, 0.9641], ["O", 0.8645, 0.1895, 0.6044], ["Tb", 0.689, 0.0946, 0.6317], ["Tb", 0.0197, 0.709, 0.6321], ["Tb", 0.777, 0.9362, 0.7626], ["O", 0.7501, 0.2531, 0.916], ["O", 0.7702, 0.3073, 0.8217], ["Tb", 0.7867, 0.7334, 0.8169], ["O", 0.512, 0.5204, 0.9665], ["O", 0.3131, 0.6383, 0.6051], ["O", 0.573, 0.7909, 0.7445], ["Tb", 0.7246, 0.9148, 0.8688], ["O", 0.844, 0.9769, 0.7198], ["O", 0.9606, 0.5107, 0.8639], ["Tb", 0.4572, 0.0839, 0.6865], ["O", 0.2044, 0.6374, 0.8303], ["O", 0.8341, 0.1648, 0.9657], ["O", 0.8358, 0.6766, 0.9653], ["O", 0.4038, 0.7141, 0.9151], ["Tb", 0.3909, 0.6134, 0.8169], ["O", 0.6735, 0.8488, 0.6059], ["Tb", 0.5461, 0.286, 0.9323], ["O", 0.1797, 0.3193, 0.6048], ["O", 0.3242, 0.6698, 0.9664], ["O", 0.9889, 0.0003, 0.6043], ["Tb", 0.1612, 0.1264, 0.6345], ["Sc", 0.8361, 0.8725, 0.6362], ["O", 0.1579, 0.346, 0.9644], ["O", 0.9922, 0.4962, 0.7783], ["O", 0.7585, 0.9209, 0.8142], ["Tb", 0.1339, 0.2537, 0.8775], ["O", 0.1071, 0.2646, 0.6617], ["Tb", 0.3311, 0.3825, 0.6893], ["O", 0.6743, 0.3365, 0.9666], ["Tb", 0.6964, 0.7049, 0.9393], ["O", 0.6811, 0.3183, 0.604], ["O", 0.4445, 0.0877, 0.8188], ["O", 0.0044, 0.5163, 0.6051], ["Tb", 0.7811, 0.2769, 0.8706], ["O", 0.0044, 0.5179, 0.9665], ["O", 0.9721, 0.6896, 0.8144], ["O", 0.3332, 0.5534, 0.6627], ["Tb", 0.5521, 0.5583, 0.7558], ["O", 0.6615, 0.8447, 0.9666], ["O", 0.1828, 0.8508, 0.9644], ["Tb", 0.2642, 0.6261, 0.8791], ["O", 0.8098, 0.7408, 0.7697], ["O", 0.5062, 0.9955, 0.6053], ["Sc", 0.2749, 0.865, 0.8147], ["O", 0.0869, 0.5964, 0.6614], ["O", 0.2159, 0.1226, 0.8952], ["Tb", 0.0053, 0.7004, 0.7678], ["O", 0.1675, 0.751, 0.9036], ["O", 0.0217, 0.901, 0.6525], ["O", 0.1765, 0.8457, 0.6042], ["O", 0.3631, 0.2176, 0.6665], ["O", 0.4918, 0.981, 0.9657], ["O", 0.1667, 0.3215, 0.7194], ["Tb", 0.9675, 0.3556, 0.9399], ["O", 0.6261, 0.216, 0.6601], ["O", 0.671, 0.7129, 0.6585], ["O", 0.6029, 0.0443, 0.8632]]}, "structure_after_r2scan": {"lattice_angstrom": [[9.228, 5.328, 0.0], [-9.228, 5.328, 0.0], [0.0, 0.0, 48.017]], "sites_fractional": [["Si", 0.9996, 0.5029, 0.5703], ["Si", 0.1694, 0.8371, 0.5708], ["Si", 0.9945, 0.9957, 0.57], ["Si", 0.1716, 0.3276, 0.5704], ["Si", 0.3241, 0.6586, 0.5709], ["Si", 0.3369, 0.1651, 0.5706], ["Si", 0.5017, 0.4959, 0.5705], ["Si", 0.6654, 0.8358, 0.571], ["Si", 0.4982, 0.9962, 0.5715], ["Si", 0.6712, 0.3292, 0.5704], ["Si", 0.8323, 0.6681, 0.5719], ["Si", 0.8429, 0.1734, 0.5709], ["C", 0.1656, 0.6682, 0.5574], ["C", 0.3359, 0.0005, 0.5575], ["C", 0.1666, 0.1607, 0.5576], ["C", 0.3351, 0.4969, 0.5578], ["C", 0.4955, 0.828, 0.5585], ["C", 0.5031, 0.3316, 0.5577], ["C", 0.6663, 0.6676, 0.5586], ["C", 0.8317, 0.001, 0.5576], ["C", 0.6694, 0.1631, 0.5579], ["C", 0.8323, 0.5009, 0.558], ["C", 0.9989, 0.8316, 0.5577], ["C", 0.0071, 0.3378, 0.5578], ["Si", 0.1665, 0.6671, 0.5183], ["Si", 0.3338, 0.0001, 0.5184], ["Si", 0.1666, 0.1652, 0.5183], ["Si", 0.3337, 0.4996, 0.5184], ["Si", 0.4989, 0.8321, 0.5187], ["Si", 0.5005, 0.3329, 0.5183], ["Si", 0.6666, 0.667, 0.5187], ["Si", 0.8325, 0.0001, 0.5183], ["Si", 0.6671, 0.1655, 0.5185], ["Si", 0.8331, 0.5006, 0.5185], ["Si", 0.9997, 0.8327, 0.5185], ["Si", 0.0014, 0.3343, 0.5184], ["C", 0.1667, 0.5, 0.5053], ["C", 0.3333, 0.8333, 0.5053], ["C", 0.1667, 1.0, 0.5053], ["C", 0.3333, 0.3333, 0.5053], ["C", 0.5, 0.6667, 0.5053], ["C", 0.5, 0.1667, 0.5053], ["C", 0.6667, 0.5, 0.5053], ["C", 0.8333, 0.8333, 0.5053], ["C", 0.6667, 1.0, 0.5053], ["C", 0.8333, 0.3333, 0.5053], ["C", 0.0, 0.6667, 0.5053], ["C", 0.0, 0.1667, 0.5053], ["Si", 0.1667, 0.5, 0.4658], ["Si", 0.3333, 0.8333, 0.4658], ["Si", 0.1667, 1.0, 0.4658], ["Si", 0.3333, 0.3333, 0.4658], ["Si", 0.5, 0.6667, 0.4658], ["Si", 0.5, 0.1667, 0.4658], ["Si", 0.6667, 0.5, 0.4658], ["Si", 0.8333, 0.8333, 0.4658], ["Si", 0.6667, 1.0, 0.4658], ["Si", 0.8333, 0.3333, 0.4658], ["Si", 0.0, 0.6667, 0.4658], ["Si", 0.0, 0.1667, 0.4658], ["C", 0.1667, 0.6667, 0.4527], ["C", 0.3333, 0.0, 0.4527], ["C", 0.1667, 0.1667, 0.4527], ["C", 0.3333, 0.5, 0.4527], ["C", 0.5, 0.8333, 0.4527], ["C", 0.5, 0.3333, 0.4527], ["C", 0.6667, 0.6667, 0.4527], ["C", 0.8333, 0.0, 0.4527], ["C", 0.6667, 0.1667, 0.4527], ["C", 0.8333, 0.5, 0.4527], ["C", 0.0, 0.8333, 0.4527], ["C", 0.0, 0.3333, 0.4527], ["Si", 0.1667, 0.6667, 0.4134], ["Si", 0.3333, 0.0, 0.4134], ["Si", 0.1667, 0.1667, 0.4134], ["Si", 0.3333, 0.5, 0.4134], ["Si", 0.5, 0.8333, 0.4134], ["Si", 0.5, 0.3333, 0.4134], ["Si", 0.6667, 0.6667, 0.4134], ["Si", 0.8333, 0.0, 0.4134], ["Si", 0.6667, 0.1667, 0.4134], ["Si", 0.8333, 0.5, 0.4134], ["Si", 0.0, 0.8333, 0.4134], ["Si", 0.0, 0.3333, 0.4134], ["C", 1.0, 0.5, 0.4004], ["C", 0.1667, 0.8333, 0.4004], ["C", 0.0, 0.0, 0.4004], ["C", 0.1667, 0.3333, 0.4004], ["C", 0.3333, 0.6667, 0.4004], ["C", 0.3333, 0.1667, 0.4004], ["C", 0.5, 0.5, 0.4004], ["C", 0.6667, 0.8333, 0.4004], ["C", 0.5, 1.0, 0.4004], ["C", 0.6667, 0.3333, 0.4004], ["C", 0.8333, 0.6667, 0.4004], ["C", 0.8333, 0.1667, 0.4004], ["Si", 1.0, 0.5, 0.361], ["Si", 0.1667, 0.8333, 0.361], ["Si", 0.0, 0.0, 0.361], ["Si", 0.1667, 0.3333, 0.361], ["Si", 0.3333, 0.6667, 0.361], ["Si", 0.3333, 0.1667, 0.361], ["Si", 0.5, 0.5, 0.361], ["Si", 0.6667, 0.8333, 0.361], ["Si", 0.5, 1.0, 0.361], ["Si", 0.6667, 0.3333, 0.361], ["Si", 0.8333, 0.6667, 0.361], ["Si", 0.8333, 0.1667, 0.361], ["C", 0.1667, 0.6667, 0.3478], ["C", 0.3333, 0.0, 0.3478], ["C", 0.1667, 0.1667, 0.3478], ["C", 0.3333, 0.5, 0.3478], ["C", 0.5, 0.8333, 0.3478], ["C", 0.5, 0.3333, 0.3478], ["C", 0.6667, 0.6667, 0.3478], ["C", 0.8333, 0.0, 0.3478], ["C", 0.6667, 0.1667, 0.3478], ["C", 0.8333, 0.5, 0.3478], ["C", 0.0, 0.8333, 0.3478], ["C", 0.0, 0.3333, 0.3478], ["H", 0.1667, 0.6667, 0.3256], ["H", 0.3333, 0.0, 0.3256], ["H", 0.1667, 0.1667, 0.3256], ["H", 0.3333, 0.5, 0.3256], ["H", 0.5, 0.8333, 0.3256], ["H", 0.5, 0.3333, 0.3256], ["H", 0.6667, 0.6667, 0.3256], ["H", 0.8333, 0.0, 0.3256], ["H", 0.6667, 0.1667, 0.3256], ["H", 0.8333, 0.5, 0.3256], ["H", 0.0, 0.8333, 0.3256], ["H", 0.0, 0.3333, 0.3256], ["Si", 0.9997, 0.5053, 0.0003], ["Si", 0.1665, 0.835, 0.9995], ["Si", 0.9984, 0.0, 0.9989], ["Si", 0.1609, 0.3331, 0.9994], ["Si", 0.3304, 0.6675, 0.0007], ["Si", 0.3347, 0.1711, 0.9992], ["Si", 0.5018, 0.5036, 0.0011], ["Si", 0.6643, 0.8332, 0.0011], ["Si", 0.497, 0.9972, 0.9997], ["Si", 0.6691, 0.3355, 0.0002], ["Si", 0.8353, 0.6683, 0.9994], ["Si", 0.8314, 0.1649, 0.0008], ["C", 0.1664, 0.6699, 0.0134], ["C", 0.333, 0.0029, 0.0122], ["C", 0.1661, 0.1684, 0.012], ["C", 0.3308, 0.4994, 0.0126], ["C", 0.4978, 0.8328, 0.0135], ["C", 0.5007, 0.3351, 0.0127], ["C", 0.6683, 0.6687, 0.0134], ["C", 0.8329, 0.9997, 0.0131], ["C", 0.6644, 0.1652, 0.0128], ["C", 0.8331, 0.5021, 0.0133], ["C", 0.0008, 0.835, 0.0125], ["C", 0.9971, 0.3345, 0.0129], ["Si", 0.1664, 0.6675, 0.0525], ["Si", 0.3332, 0.0006, 0.052], ["Si", 0.1666, 0.1669, 0.0519], ["Si", 0.3325, 0.4996, 0.0523], ["Si", 0.4995, 0.8332, 0.0526], ["Si", 0.4999, 0.3333, 0.0523], ["Si", 0.6673, 0.667, 0.0525], ["Si", 0.8335, 0.9998, 0.0524], ["Si", 0.666, 0.1661, 0.0523], ["Si", 0.8333, 0.5005, 0.0524], ["Si", 0.0002, 0.8335, 0.052], ["Si", 0.9994, 0.3334, 0.0523], ["C", 0.1667, 0.5, 0.0654], ["C", 0.3333, 0.8333, 0.0654], ["C", 0.1667, 1.0, 0.0654], ["C", 0.3333, 0.3333, 0.0654], ["C", 0.5, 0.6667, 0.0654], ["C", 0.5, 0.1667, 0.0654], ["C", 0.6667, 0.5, 0.0654], ["C", 0.8333, 0.8333, 0.0654], ["C", 0.6667, 1.0, 0.0654], ["C", 0.8333, 0.3333, 0.0654], ["C", 0.0, 0.6667, 0.0654], ["C", 0.0, 0.1667, 0.0654], ["Si", 0.1667, 0.5, 0.1049], ["Si", 0.3333, 0.8333, 0.1049], ["Si", 0.1667, 1.0, 0.1049], ["Si", 0.3333, 0.3333, 0.1049], ["Si", 0.5, 0.6667, 0.1049], ["Si", 0.5, 0.1667, 0.1049], ["Si", 0.6667, 0.5, 0.1049], ["Si", 0.8333, 0.8333, 0.1049], ["Si", 0.6667, 1.0, 0.1049], ["Si", 0.8333, 0.3333, 0.1049], ["Si", 0.0, 0.6667, 0.1049], ["Si", 0.0, 0.1667, 0.1049], ["C", 0.1667, 0.6667, 0.118], ["C", 0.3333, 0.0, 0.118], ["C", 0.1667, 0.1667, 0.118], ["C", 0.3333, 0.5, 0.118], ["C", 0.5, 0.8333, 0.118], ["C", 0.5, 0.3333, 0.118], ["C", 0.6667, 0.6667, 0.118], ["C", 0.8333, 0.0, 0.118], ["C", 0.6667, 0.1667, 0.118], ["C", 0.8333, 0.5, 0.118], ["C", 0.0, 0.8333, 0.118], ["C", 0.0, 0.3333, 0.118], ["Si", 0.1667, 0.6667, 0.1573], ["Si", 0.3333, 0.0, 0.1573], ["Si", 0.1667, 0.1667, 0.1573], ["Si", 0.3333, 0.5, 0.1573], ["Si", 0.5, 0.8333, 0.1573], ["Si", 0.5, 0.3333, 0.1573], ["Si", 0.6667, 0.6667, 0.1573], ["Si", 0.8333, 0.0, 0.1573], ["Si", 0.6667, 0.1667, 0.1573], ["Si", 0.8333, 0.5, 0.1573], ["Si", 0.0, 0.8333, 0.1573], ["Si", 0.0, 0.3333, 0.1573], ["C", 1.0, 0.5, 0.1703], ["C", 0.1667, 0.8333, 0.1703], ["C", 0.0, 0.0, 0.1703], ["C", 0.1667, 0.3333, 0.1703], ["C", 0.3333, 0.6667, 0.1703], ["C", 0.3333, 0.1667, 0.1703], ["C", 0.5, 0.5, 0.1703], ["C", 0.6667, 0.8333, 0.1703], ["C", 0.5, 1.0, 0.1703], ["C", 0.6667, 0.3333, 0.1703], ["C", 0.8333, 0.6667, 0.1703], ["C", 0.8333, 0.1667, 0.1703], ["Si", 1.0, 0.5, 0.2097], ["Si", 0.1667, 0.8333, 0.2097], ["Si", 0.0, 0.0, 0.2097], ["Si", 0.1667, 0.3333, 0.2097], ["Si", 0.3333, 0.6667, 0.2097], ["Si", 0.3333, 0.1667, 0.2097], ["Si", 0.5, 0.5, 0.2097], ["Si", 0.6667, 0.8333, 0.2097], ["Si", 0.5, 1.0, 0.2097], ["Si", 0.6667, 0.3333, 0.2097], ["Si", 0.8333, 0.6667, 0.2097], ["Si", 0.8333, 0.1667, 0.2097], ["C", 0.1667, 0.6667, 0.2229], ["C", 0.3333, 0.0, 0.2229], ["C", 0.1667, 0.1667, 0.2229], ["C", 0.3333, 0.5, 0.2229], ["C", 0.5, 0.8333, 0.2229], ["C", 0.5, 0.3333, 0.2229], ["C", 0.6667, 0.6667, 0.2229], ["C", 0.8333, 0.0, 0.2229], ["C", 0.6667, 0.1667, 0.2229], ["C", 0.8333, 0.5, 0.2229], ["C", 0.0, 0.8333, 0.2229], ["C", 0.0, 0.3333, 0.2229], ["H", 0.1667, 0.6667, 0.2452], ["H", 0.3333, 0.0, 0.2452], ["H", 0.1667, 0.1667, 0.2452], ["H", 0.3333, 0.5, 0.2452], ["H", 0.5, 0.8333, 0.2452], ["H", 0.5, 0.3333, 0.2452], ["H", 0.6667, 0.6667, 0.2452], ["H", 0.8333, 0.0, 0.2452], ["H", 0.6667, 0.1667, 0.2452], ["H", 0.8333, 0.5, 0.2452], ["H", 0.0, 0.8333, 0.2452], ["H", 0.0, 0.3333, 0.2452], ["O", 0.1369, 0.3997, 0.9072], ["O", 0.1976, 0.6364, 0.7333], ["Tb", 0.5303, 0.3177, 0.6315], ["O", 0.34, 0.1776, 0.9639], ["Tb", 0.2443, 0.6337, 0.6884], ["O", 0.3099, 0.4692, 0.7748], ["Tb", 0.9844, 0.6963, 0.8717], ["O", 0.4088, 0.7975, 0.7999], ["O", 0.6418, 0.0352, 0.7707], ["O", 0.5194, 0.4644, 0.9141], ["O", 0.7329, 0.8746, 0.912], ["Tb", 0.9276, 0.1457, 0.6964], ["O", 0.4432, 0.8363, 0.6822], ["O", 0.543, 0.5025, 0.8185], ["Tb", 0.3581, 0.0403, 0.8723], ["Tb", 0.6783, 0.2244, 0.7477], ["O", 0.8317, 0.6794, 0.6066], ["Tb", 0.3939, 0.8452, 0.7537], ["O", 0.5052, 0.4876, 0.6054], ["Tb", 0.0963, 0.4138, 0.6305], ["O", 0.7662, 0.9778, 0.6629], ["O", 0.3853, 0.0176, 0.9175], ["Tb", 0.6295, 0.7859, 0.6945], ["O", 0.4791, 0.0563, 0.727], ["O", 0.275, 0.4045, 0.8548], ["O", 0.3473, 0.1728, 0.6052], ["Tb", 0.4801, 0.6462, 0.6284], ["O", 0.4791, 0.6822, 0.8574], ["O", 0.1699, 0.8626, 0.8505], ["Tb", 0.3317, 0.497, 0.9404], ["O", 0.5286, 0.279, 0.8628], ["Sc", 0.9498, 0.4685, 0.8207], ["Tb", 0.5396, 0.2854, 0.813], ["Tb", 0.5163, 0.4887, 0.8688], ["O", 0.8742, 0.1284, 0.866], ["O", 0.7651, 0.6922, 0.8642], ["Tb", 0.1085, 0.4176, 0.7501], ["O", 0.4936, 0.52, 0.711], ["Tb", 0.6637, 0.0024, 0.9381], ["Tb", 0.5996, 0.0047, 0.8161], ["O", 0.8772, 0.2748, 0.7262], ["Tb", 0.1642, 0.0089, 0.9385], ["O", 0.1834, 0.8254, 0.7748], ["O", 0.5923, 0.3564, 0.768], ["Sc", 0.3021, 0.8026, 0.9373], ["O", 0.0034, 0.0016, 0.9649], ["O", 0.8681, 0.1942, 0.605], ["Tb", 0.684, 0.077, 0.6305], ["Tb", 0.0162, 0.6955, 0.6313], ["Tb", 0.7489, 0.9018, 0.7622], ["O", 0.7299, 0.2294, 0.9164], ["O", 0.7343, 0.269, 0.8209], ["Tb", 0.7544, 0.6959, 0.8171], ["O", 0.5071, 0.5145, 0.9669], ["O", 0.299, 0.6294, 0.6049], ["O", 0.5447, 0.7553, 0.7446], ["Tb", 0.6939, 0.8812, 0.8693], ["O", 0.8232, 0.9424, 0.7198], ["O", 0.9229, 0.4726, 0.8634], ["Tb", 0.4366, 0.0464, 0.683], ["O", 0.1704, 0.5994, 0.8302], ["O", 0.8298, 0.1581, 0.9662], ["O", 0.8365, 0.6727, 0.9655], ["O", 0.3925, 0.6998, 0.9146], ["Tb", 0.3572, 0.5724, 0.817], ["O", 0.664, 0.8422, 0.6062], ["Tb", 0.5312, 0.2608, 0.9337], ["O", 0.1806, 0.3111, 0.6043], ["O", 0.3231, 0.6658, 0.9664], ["O", 0.9747, 0.9885, 0.6039], ["Tb", 0.1522, 0.1037, 0.6327], ["Sc", 0.8239, 0.8458, 0.6346], ["O", 0.148, 0.3382, 0.9649], ["O", 0.9599, 0.456, 0.778], ["O", 0.7309, 0.8868, 0.814], ["Tb", 0.1026, 0.2261, 0.8778], ["O", 0.0866, 0.2332, 0.6608], ["Tb", 0.3071, 0.3461, 0.6877], ["O", 0.6747, 0.3352, 0.9664], ["Tb", 0.6871, 0.6843, 0.9396], ["O", 0.678, 0.3171, 0.6042], ["O", 0.4074, 0.047, 0.8179], ["O", 0.9972, 0.5113, 0.6043], ["Tb", 0.743, 0.2403, 0.8706], ["O", 0.0042, 0.5159, 0.9666], ["O", 0.9371, 0.6482, 0.8135], ["O", 0.3135, 0.5169, 0.6609], ["Tb", 0.522, 0.5239, 0.7549], ["O", 0.6589, 0.8329, 0.9668], ["O", 0.177, 0.843, 0.9647], ["Tb", 0.2473, 0.6025, 0.8796], ["O", 0.7746, 0.7016, 0.7695], ["O", 0.4977, 0.9905, 0.6053], ["Sc", 0.2401, 0.8251, 0.8142], ["O", 0.0735, 0.5741, 0.6612], ["O", 0.1865, 0.0929, 0.8938], ["Tb", 0.9679, 0.6577, 0.7671], ["O", 0.1454, 0.7195, 0.9034], ["O", 0.0087, 0.8825, 0.6526], ["O", 0.1724, 0.8485, 0.6046], ["O", 0.3477, 0.1863, 0.6658], ["O", 0.4908, 0.9822, 0.9653], ["O", 0.1438, 0.2902, 0.7184], ["Tb", 0.9543, 0.3482, 0.9401], ["O", 0.6165, 0.1927, 0.6603], ["O", 0.6579, 0.6839, 0.6575], ["O", 0.5662, 0.0047, 0.8636]]}, "definitions": "The barrier for holes is the channel's valence edge less the insulator's, and that for electrons is the insulator's conduction edge less the channel's. By our own rule, the glass's valence edge passes over one filled level for every 20 anions, which in oxides usually puts it 0.2 to 0.7 eV under the highest, and with nitrogen can put it further. Its conduction edge passes over up to as many empty levels that are spread over fewer than ten atoms.", "run_times": ["r²SCAN and HSE06 on the channel's crystal in our DFT code (8 atoms): 8 s on 16 vCPUs (Intel Xeon).", "melt, quench and vibrations of the glass with PET-MAD, 6 runs (100 atoms): 1,042 to 1,573 s each on 4 vCPUs (AMD EPYC, Intel Xeon).", "r²SCAN relaxation of the glass in our DFT code, 6 runs (100 atoms): 205 to 774 s each on 16 vCPUs (Intel Xeon).", "levels of the glass in our DFT code, once with HSE06 and twice with dielectric-dependent PBE0, 6 runs (100 atoms): 378 to 716 s each on 16 vCPUs (Intel Xeon).", "melt and quench of the insulator on the channel with PET-MAD, 10 runs (275 atoms): 1,045 to 3,206 s each on 16 vCPUs (AMD EPYC, Intel Xeon).", "r²SCAN relaxation of the stack in our DFT code, 10 runs (371 atoms): 360 to 822 s each on 16 vCPUs (Intel Xeon)."]}